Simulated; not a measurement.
{"material": "amorphous Hf₉₁Sc₉ oxynitride with 29% N", "family": "amorphous high-κ oxides", "design": {"base": "Hf", "second": "Sc", "second_percent": 9, "third": null, "third_percent": 0, "fourth": null, "fourth_percent": 0, "nitrogen": 29}, "nominal_atomic_percent": {"Hf": 33.61, "N": 18.29, "O": 44.78, "Sc": 3.32}, "method": "One cell of this glass, which learned potentials quenched from the melt and DFT then relaxed. One cell's values scatter about the glass's. Springs kept the hot anions from pairing. So fast a quench leaves more disorder than a real glass has, and the composition may really crystallise or unmix. VASP then calculated the cells in r²SCAN+rVV10 at one k-point, without spin. A learned potential proposes how the ions follow a strain or a field, and directions in which it slides are pinned. That can leave one cell's modulus a fifth too high. The moduli are Voigt's averages, an upper bound. Neighbours are counted within 1.32 times the cation's usual distance to its three nearest anions, and their means are over the cations. The mean bond length averages each kind of bond's median. The formation energy is from the elements' crystals and molecules, with no correction. The electrons' responses are plain r²SCAN's. The spectrum is of independent electrons on a finer mesh, with the empty bands raised by HSE06's shift. Tauc's line is fitted where α is 30,000 to 200,000 per cm, and no gap is given where it ends well below the cells' lowest transitions. The index is at 633 nm, from ε∞ in a finite field, with that spectrum's dispersion.", "check_against_measurements": {"summary": "Against measurements on dense films and bulk glasses of oxides and oxynitrides, this method's mean error, and its root-mean-square error in a change, were: density 1% low and 5% (45 cases); Young's modulus 18% low and 21% (29 cases); index 1% high and 3% (34 cases); dielectric constant κ 3% low and 37% (76 cases); Tauc gap 13% low and 23% (31 cases, and 1 with no value). Over amorphous materials of all sorts, they were 1% high and 2% for 50 bond lengths, and 1% high and 13% for 53 coordination numbers. No formation energy or thermal conductivity was compared.", "properties": {"density": {"bar": "met", "least_change_taken_as_resolved": "12%"}, "Young's modulus": {"bar": "missed, with an error in a change of 21% (23% among films), against a bar of 11% and 64% for predicting no change", "least_change_taken_as_resolved": "26%"}, "refractive index": {"bar": "missed, with an error in a change of 4.1% among films, against a bar of 3.5% and 19% for predicting no change", "least_change_taken_as_resolved": "7%"}, "dielectric constant κ": {"bar": "missed, with an error in a change of 37% (45% among films), against a bar of 15% and 90% for predicting no change", "least_change_taken_as_resolved": "57%"}, "Tauc gap": {"bar": "missed, with an error in a change of 23%, against a bar of 9% and 39% for predicting no change", "least_change_taken_as_resolved": "26%"}, "mean bond length": {"bar": "missed, with an error in a change of 2.7% among films, against a bar of 2% and 22% for predicting no change", "least_change_taken_as_resolved": "4%"}, "mean coordination number": {"bar": "missed, with an error in a change of 13% (15% among films), against a bar of 10% and 69% for predicting no change", "least_change_taken_as_resolved": "17%"}}}, "atoms_in_the_cell": {"Hf": 35, "N": 19, "O": 46, "Sc": 3}, "density_g_per_cm3": 9.494, "youngs_modulus_gpa": 170.169, "mean_coordination": 6.105, "mean_bond_length_angstrom": 2.131, "formation_energy_ev_per_atom": -3.106, "static_dielectric_constant": 21.564, "refractive_index": 2.324, "tauc_gap_ev": 3.811, "bulk_modulus_gpa": 146.848, "shear_modulus_gpa": 65.106, "electronic_dielectric_constant": 5.145, "hse06_gap_between_levels_at_gamma_ev": 3.958, "failures": [], "structure_from_the_learned_potential": {"cubic_cell_side_angstrom": 10.919, "positions_angstrom": {"Hf": [[1.346, 10.513, 7.483], [9.398, 6.432, 8.548], [3.794, 8.963, 1.717], [3.393, 3.818, 3.315], [1.751, 6.685, 3.275], [6.197, 3.896, 8.019], [3.224, 4.73, 8.661], [5.179, 0.946, 2.439], [6.945, 9.778, 0.42], [7.124, 6.827, 6.074], [7.121, 1.734, 10.249], [7.728, 9.064, 3.44], [2.038, 9.933, 4.4], [10.076, 10.862, 10.756], [0.473, 4.838, 0.345], [1.074, 2.327, 8.646], [9.459, 6.101, 3.873], [3.359, 1.864, 6.383], [5.211, 4.032, 0.736], [6.982, 1.064, 5.38], [1.486, 8.01, 9.684], [6.157, 4.097, 4.752], [5.789, 6.634, 2.668], [10.414, 8.354, 5.936], [2.015, 1.378, 1.589], [8.967, 3.806, 6.438], [8.177, 5.346, 0.921], [9.132, 0.853, 7.923], [1.211, 5.255, 6.194], [8.346, 2.382, 2.079], [10.302, 0.515, 4.827], [5.002, 6.899, 10.228], [10.739, 9.015, 2.064], [0.182, 3.445, 3.14], [3.759, 10.569, 9.677]], "N": [[3.519, 8.402, 10.737], [9.476, 4.361, 2.242], [8.735, 7.828, 4.862], [2.376, 6.246, 7.633], [2.706, 9.238, 8.416], [6.147, 6.007, 0.676], [4.024, 2.498, 1.709], [2.729, 1.034, 8.168], [6.812, 2.938, 6.295], [1.621, 0.658, 5.599], [10.895, 9.606, 4.117], [8.285, 10.631, 9.688], [7.254, 3.489, 0.743], [0.4, 6.75, 4.922], [9.591, 5.61, 10.406], [0.058, 0.491, 9.021], [8.013, 5.111, 4.974], [8.724, 9.478, 1.58], [5.252, 4.684, 2.905]], "O": [[5.994, 8.629, 1.935], [6.807, 2.207, 3.539], [6.211, 7.83, 4.43], [10.596, 4.092, 4.992], [5.546, 3.005, 9.811], [9.163, 1.679, 0.368], [3.288, 10.869, 2.883], [4.292, 3.413, 7.529], [7.952, 6.718, 2.525], [2.563, 5.246, 4.606], [10.8, 6.981, 2.334], [6.921, 0.84, 1.293], [5.507, 8.392, 7.05], [4.305, 2.894, 4.783], [6.473, 8.329, 9.993], [8.989, 1.748, 5.902], [0.742, 2.852, 1.088], [1.905, 8.68, 2.575], [1.888, 2.403, 3.457], [0.436, 0.061, 1.614], [1.515, 8.893, 6.173], [0.231, 9.004, 10.881], [8.176, 7.829, 7.613], [5.755, 0.08, 9.472], [4.919, 0.548, 6.011], [8.425, 10.736, 4.359], [1.475, 6.384, 10.712], [4.858, 10.555, 0.881], [10.857, 7.843, 8.194], [5.572, 5.531, 5.967], [6.069, 10.527, 3.854], [2.518, 0.622, 10.797], [9.974, 1.809, 3.289], [10.258, 2.664, 7.761], [1.531, 3.918, 9.725], [3.566, 8.686, 4.923], [7.837, 5.195, 7.711], [1.877, 3.444, 7.053], [10.34, 5.279, 7.259], [10.2, 10.371, 6.69], [3.815, 5.122, 10.627], [1.575, 4.928, 2.265], [7.862, 2.469, 8.584], [5.156, 5.711, 8.61], [3.805, 7.077, 2.564], [7.457, 10.801, 6.964]], "Sc": [[6.924, 9.424, 8.301], [3.276, 7.924, 6.924], [5.232, 9.506, 5.393]]}}, "structure_relaxed_by_dft": {"cubic_cell_side_angstrom": 10.89, "positions_angstrom": {"Hf": [[1.358, 10.428, 7.441], [9.36, 6.426, 8.552], [3.775, 8.97, 1.744], [3.417, 3.856, 3.318], [1.762, 6.674, 3.313], [6.116, 3.985, 7.909], [3.142, 4.699, 8.654], [5.169, 0.982, 2.439], [6.88, 9.802, 0.382], [7.109, 6.812, 6.083], [7.145, 1.791, 10.151], [7.7, 9.047, 3.404], [2.017, 9.904, 4.368], [10.02, 10.765, 10.74], [0.491, 4.853, 0.411], [1.163, 2.192, 8.807], [9.399, 6.094, 3.861], [3.32, 1.869, 6.332], [5.228, 4.039, 0.703], [6.947, 1.036, 5.379], [1.473, 7.94, 9.631], [6.236, 4.065, 4.712], [5.774, 6.635, 2.631], [10.382, 8.318, 5.92], [2.026, 1.409, 1.568], [8.969, 3.717, 6.575], [8.177, 5.358, 0.917], [9.157, 0.793, 7.898], [1.172, 5.166, 6.212], [8.341, 2.361, 2.041], [10.266, 0.524, 4.813], [4.892, 6.907, 10.215], [10.722, 8.955, 2.04], [0.194, 3.422, 3.193], [3.725, 10.611, 9.679]], "N": [[3.442, 8.485, 10.72], [9.479, 4.378, 2.255], [8.685, 7.817, 4.857], [2.258, 6.243, 7.69], [2.747, 9.175, 8.375], [6.129, 6.02, 0.643], [4.041, 2.526, 1.711], [2.74, 0.959, 8.079], [6.779, 2.897, 6.29], [1.595, 0.651, 5.55], [10.852, 9.57, 4.093], [8.222, 10.626, 9.651], [7.284, 3.503, 0.705], [0.344, 6.664, 4.918], [9.611, 5.64, 10.409], [0.082, 0.357, 9.014], [8.058, 5.068, 5.029], [8.689, 9.478, 1.548], [5.289, 4.681, 2.903]], "O": [[5.952, 8.658, 1.915], [6.812, 2.193, 3.518], [6.188, 7.777, 4.401], [10.622, 3.927, 5.09], [5.586, 3.081, 9.735], [9.161, 1.651, 0.351], [3.269, 10.859, 2.858], [4.239, 3.402, 7.512], [7.923, 6.744, 2.512], [2.591, 5.264, 4.667], [10.806, 6.936, 2.325], [6.861, 0.885, 1.228], [5.514, 8.34, 6.97], [4.324, 2.889, 4.764], [6.358, 8.348, 9.95], [8.962, 1.725, 5.911], [0.724, 2.859, 1.129], [1.891, 8.651, 2.578], [1.928, 2.414, 3.447], [0.529, 0.016, 1.556], [1.53, 8.824, 6.111], [0.192, 8.907, 10.846], [8.145, 7.833, 7.601], [5.697, 0.129, 9.418], [4.872, 0.519, 5.949], [8.399, 10.704, 4.347], [1.543, 6.377, 10.754], [4.758, 10.593, 0.843], [10.797, 7.855, 8.143], [5.608, 5.421, 6.039], [6.057, 10.487, 3.814], [2.475, 1.015, 10.579], [9.956, 1.788, 3.241], [10.352, 2.532, 7.787], [1.496, 3.927, 9.753], [3.546, 8.597, 4.831], [7.796, 5.233, 7.748], [1.869, 3.428, 7.15], [10.3, 5.217, 7.318], [10.179, 10.322, 6.649], [3.803, 5.098, 10.609], [1.602, 4.905, 2.333], [7.943, 2.509, 8.499], [5.02, 5.796, 8.554], [3.791, 7.036, 2.482], [7.444, 10.755, 6.944]], "Sc": [[6.86, 9.39, 8.248], [3.272, 7.835, 6.901], [5.187, 9.445, 5.326]]}}, "run_times": ["melt and quench on the learned potential PET-MAD-S 1.6 (with VASP's single points, to correct its pressure), 6 runs (100 to 103 atoms): 7,087 to 12,135 s each on 4 vCPUs (AMD EPYC).", "r²SCAN+rVV10 relaxation in VASP, 6 runs (100 to 103 atoms): 313 to 2,900 s each on 16 vCPUs (AMD EPYC, Intel Xeon).", "r²SCAN response to a field in VASP, 4 runs (100 to 103 atoms): 1,520 to 2,708 s each on 16 vCPUs (AMD EPYC).", "r²SCAN+rVV10 force constants in VASP, 4 runs (100 to 103 atoms): 795 to 1,252 s each on 16 vCPUs (AMD EPYC, Intel Xeon).", "r²SCAN+rVV10 elastic constants in VASP, 6 runs (100 to 103 atoms): 1,002 to 2,266 s each on 16 vCPUs (AMD EPYC).", "HSE06 levels in VASP, 4 runs (100 to 103 atoms): 208 to 375 s each on 16 vCPUs (AMD EPYC, Intel Xeon).", "r²SCAN optical spectrum in VASP, 4 runs (100 to 103 atoms): 626 to 718 s each on 16 vCPUs (AMD EPYC, Intel Xeon)."]}